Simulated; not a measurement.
{"formula": "SrSO4", "space_group": "Pnma", "property": "relaxed structure and ground state", "method": {"name": "vdW-DF2", "program": "VASP 6.6.1", "in_general": "The crystal is relaxed with density functional theory in VASP, a plane-wave PAW code, using vdW-DF2, a nonlocal van der Waals functional, with spin. DFT starts from a learned potential's guess (PET-MAD or PET-OMat) where that lies near the starting structure, and from the starting structure too where the guess goes far. A few collinear magnetic orders are tried wherever a moment survives, and the relaxation keeps the starting symmetry unless such an order lowers it. All this is at 0 K, for perfectly ordered crystals, without zero-point energy, spin–orbit coupling or a Hubbard U. VASP gives the energies, forces and stresses, and our own optimiser moves the atoms and the cell, with the stress corrected for the finite cutoff."}, "values": {"volume_Å3_per_atom": 13.65, "density_g_per_cm3": 3.72, "formation_energy_eV_per_atom": -2.29, "band_gap_eV": 5.67, "least_direct_gap_eV": 5.73, "magnetic_order": "none"}, "structure": {"cell": {"a": 8.496, "b": 5.495, "c": 7.017}, "sites": [["Sr", "4c", 0.1834, 0.25, 0.1578], ["S", "4c", 0.0617, 0.25, 0.6832], ["O", "4c", 0.1939, 0.25, 0.5408], ["O", "4c", 0.4042, 0.25, 0.9092], ["O", "8d", 0.0774, 0.0264, 0.8095]], "relaxed_in": "vdW-DF2", "starting_structure": "a measured one from the Crystallography Open Database", "before_relaxation": {"space_group": "Pnma", "cell": {"a": 8.355, "b": 5.346, "c": 6.867}, "sites": [["Sr", "4c", 0.1839, 0.25, 0.1582], ["S", "4c", 0.062, 0.25, 0.685], ["O", "4c", 0.1929, 0.25, 0.5418], ["O", "4c", 0.4048, 0.25, 0.9077], ["O", "8d", 0.0778, 0.0256, 0.8107]]}}, "measured": ["Measured at an unlisted temperature: a = 8.355 Å, b = 5.346 Å and c = 6.867 Å (Jacobsen et al., The Canadian Mineralogist 36, 1053, 1998; COD 9004483). The relaxed volume is 6.8% larger. In the measured cell, the relaxed fractional coordinates put every atom within 0.02 Å of its measured place."], "notes_on_the_results": {"notes": ["Relaxed SrSO₄: space group Pnma, 24 atoms in the primitive cell, 13.65 Å³ per atom, 3.72 g/cm³", "Neighbours: Sr has 10 O at 2.56 to 3.05 Å [2 more O at 3.35 Å]. S has 4 O (1 at 1.49, 1 at 1.50 and 2 at 1.52 Å). O1 has 1 S at 1.50 Å and 3 Sr (1 at 2.69 and 2 at 3.05 Å). O2 has 1 S at 1.49 Å and 1 Sr at 2.56 Å. O3 has 1 S at 1.52 Å and 3 Sr (1 at 2.70, 1 at 2.75 and 1 at 2.88 Å).", "Formation energy: −2.290 eV per atom, from fcc Sr (space group Fm-3m), orthorhombic S₈ (space group Fddd) and O₂ molecules.", "Magnetism: no moments survive from a start with parallel spins.", "Band gap (vdW-DF2): 5.67 eV, indirect, from a point near k = (0, 0, 0.33) to Γ. At their nearest, the two edges' k-points lie 0.30 Å⁻¹ apart. The least direct gap is 5.73 eV, at Γ. Here k is in the reciprocal axes of the conventional cell."]}, "run_times": {"this_calculation": ["VASP, vdW-DF2 single point, 2 runs (24 atoms): 78 s (16 k-points, spin-polarised, light settings) and 3.2 min (72 k-points) on 32 vCPUs.", "The learned potential PET-OMat, finite-difference Hessian to precondition DFT's relaxation (24 atoms): 10 s on 4 vCPUs (AMD EPYC).", "VASP, vdW-DF2 relaxation (24 atoms, 16 k-points, 6 steps): 6.6 min on 32 vCPUs (AMD EPYC).", "VASP, vdW-DF2 single point with band energies (24 atoms, 36 k-points, bands at 81 k-points): 4.5 min on 32 vCPUs (AMD EPYC).", "Together these used 8.3 vCPU-hours."]}}